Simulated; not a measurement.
{"property": "migration barrier of a dopant or an impurity", "host": "WS2", "host_structure": "bulk 2H", "guest": "Na", "defect": "interstitial Na", "charge": 1, "unpaired_electrons": 0, "choice_of_charge": "Only this charge was tried. It needn't be the stable one at a given Fermi level.", "definition": "The highest point of the lowest path that was found on which the guest can travel without end in at least one direction, counted from the defect's lowest form (a form is a relaxed local minimum), at a fixed charge and spin. As for diffusion in equilibrium, the path needn't pass through that form, though a guest that starts there has to get out of it first. The guest may take a host atom's site while that atom stays beside it (within 3.3 Å for the lowest form, unless the path has a lower one, and about 4.7 Å on the way, or 0.3 Å more in the larger cell). It leaves out the energy to form the defect, and any trapping at others.", "method": "Plane-wave PAW DFT in our DFT code, on the host's measured lattice (Schutte et al., 1987, doi:10.1016/0022-4596(87)90057-0), with the supercell fixed and all atoms free, but for one far atom in each layer, whose two coordinates along the layer were fixed to keep the layers in register. Forms were relaxed from many starts and joined by climbing-image elastic bands, in r²SCAN at 420 eV, in 72 sites with one mean-value k-point. The search then went on from its low forms and hops in 192 sites with one mean-value k-point. In all it took 54 relaxations and 20 bands in r²SCAN. r²SCAN's barrier is from single points on the deciding structures, at 520 eV with 2×2×2 k-points. HSE06's adds to each of those the change from r²SCAN to HSE06 in the 72-site cell, where both relaxed the forms and the bands. HSE06 had no search of its own. The barrier has no spin polarisation. Single points at 420 eV, with the searches' k-points, then tested the lowest form and the highest saddle against r²SCAN's triplet and, if that lay under 2.5 eV above, against a start with opposite spins. Warnings about magnetism can come from those. A charged cell has a uniform background, and no correction, which would nearly cancel in a barrier. There is no zero-point, thermal, spin–orbit or added dispersion term.", "known_errors": "Against measured barriers of interstitials, r²SCAN missed 13 in covalent semiconductors, mostly silicon, by 0.11 eV on average (at worst 0.75 too low); 5 of H, Li and He in TiO₂, SnO₂ and In₂O₃ by 0.42 eV on average (at worst 1.15 too low); and 10 loosely measured ones, most in nitrides, by 0.43 eV on average (at worst 1.15 too low). HSE06 did about as well. None was of a halogen or in HfO₂, ZrO₂ or Al₂O₃, and a measured barrier can include trapping or be along a harder direction. The search can miss a lower form or path. A second one, with other random starts and twice the effort, moved 3 of 97 barriers by over 0.1 eV. VASP, on the same structures, came within 0.02 eV of 18 r²SCAN barriers of closed-shell defects in hosts with a gap, on average, and 0.11 at worst.", "doubts": ["Some of these results are doubtful; see the notes after them."], "migration_barrier_eV": {"r2SCAN": 1.27, "HSE06": 1.16}, "r2SCAN_barrier_is_for_travel": "within the (0 0 1) plane", "directions": {"about": "These are r²SCAN's as relaxed, and those by extent count from form A. Directions and planes are in the conventional cell, and stand for their equivalents, which together may span more dimensions than one path does. All but the lowest had a lighter search, and so are upper bounds.", "r2SCAN_barriers_by_extent_of_travel_eV": {"within the (0 0 1) plane": 1.27}}, "path": {"about": "Structures and energies here are r²SCAN's as relaxed, before the final single points, and energies count from form A. A letter stands for all of a form's copies by symmetry, and a hop may be taken either way. Up to five of the lowest forms are listed, with those on the path. Other atoms than those named may lie well off their sites.", "forms": {"A": {"r2SCAN_energy_eV": 0.0, "is": "Na between the sites. Nearest to the guest are 6 S at 2.50 to 2.51 Å."}}, "hops": [{"hop": 1, "between": ["A", "A"], "largest_moves": "Na by 3.1 Å", "r2SCAN_energies_along_it_eV": [0.0, 0.21, 0.97, 1.27, 1.11, 0.51, 0.11, 0.0], "is_the_highest": true}], "a_sequence_of_hops_that_repeats": [1], "at_the_highest_saddle": "Nearest to the guest are 4 S at 2.25 to 2.49 Å."}, "r2SCAN_as_relaxed_by_sites_in_the_supercell_eV": {"72": 1.42, "192": 1.26, "72, for the larger cell's form and saddle": 1.42}, "structures": {"about": "The cells are the host's measured ones. The atoms are those within 4.5 Å of the guest, in Å from it, as r²SCAN relaxed them. The saddle needn't lie beside the lowest form.", "space_group": "P6_3/mmc (194)", "conventional_cell_ang": [[3.153, 0.0, 0.0], [-1.577, 2.731, 0.0], [0.0, 0.0, 12.323]], "supercell_ang": [[12.612, 0.0, 0.0], [-6.306, 10.922, 0.0], [0.0, 0.0, 24.646]], "lowest_form": ["Na 0.00 0.00 0.00", "S 0.00 1.87 1.66", "S 0.00 -1.87 -1.66", "S 1.62 -0.94 1.66", "S -1.62 0.94 -1.66", "S 1.63 0.94 -1.66", "S -1.62 -0.94 1.66", "W 1.59 0.91 3.19", "W -1.59 0.91 3.19", "W -1.59 -0.91 -3.19", "W 1.59 -0.91 -3.19", "W 0.00 1.83 -3.19", "W 0.00 -1.83 3.19", "S 3.15 1.81 1.60", "S -3.15 -1.82 -1.60", "S -3.15 1.81 1.60", "S 3.15 -1.82 -1.60", "S 0.00 3.63 -1.60", "S 0.00 -3.64 1.60"], "highest_saddle": ["Na 0.00 0.00 0.00", "S 0.00 0.36 -2.22", "S 0.00 -1.71 1.59", "S 1.60 1.17 1.50", "S -1.61 1.17 1.50", "W 0.00 0.23 3.06", "S 1.54 -2.39 -1.91", "S -1.55 -2.40 -1.91", "S 3.11 0.31 -1.92", "S -3.11 0.31 -1.92", "S 3.13 -1.58 1.45", "S -3.14 -1.58 1.45", "W 0.00 -1.55 -3.56", "S 1.57 3.00 -1.92", "S -1.57 3.00 -1.92", "W 1.62 1.25 -3.59", "W -1.63 1.25 -3.59", "S 0.00 3.89 1.43", "W 1.61 -2.52 3.07", "W -1.61 -2.52 3.07", "W 3.17 0.24 3.02", "W -3.17 0.24 3.02"]}, "notes_on_the_results": {"doubts": ["r²SCAN's barrier changed by -0.16 eV from the smaller supercell to the larger, so it may not be converged in the cell's size. The larger has twice as many layers but is only 15% wider, so the guest is hardly more dilute along them."]}, "warnings_in_any_run_including_those_set_aside": {"cutoff_below_recommended": "The cutoff of 420 eV is below the recommended 500 eV.", "barrier_in_doubt": "The path is highest at an end point, so it has no barrier, to the accuracy of force_tolerance.", "neb_end_point": "The last end point has a residual force of 0.0704 eV/Å, so the barrier from this end point is underestimated.", "lost_moment": "An atom or the cell lost its initial magnetic moment.", "no_starting_moments": "The calculation may have missed a lower-energy magnetic state."}, "run_times": ["a first look at one charge, with several r²SCAN relaxations side by side, in our DFT code (73 atoms): 245 s on 16 vCPUs (AMD EPYC).", "a stretch of the search, which is many r²SCAN relaxations and elastic bands, in our DFT code, 2 runs (73 to 193 atoms): 2,517 to 2,736 s each on 16 vCPUs (AMD EPYC).", "r²SCAN single point, in our DFT code, 2 runs (73 atoms): 16 to 20 s each on 16 vCPUs (AMD EPYC).", "r²SCAN single point, at the higher cutoff and on the finer mesh, in our DFT code, 2 runs (193 atoms): 233 to 261 s each on 16 vCPUs (AMD EPYC).", "relaxations in r²SCAN and then in HSE06, in our DFT code (73 atoms): 91 s on 16 vCPUs (AMD EPYC).", "elastic bands in r²SCAN and then in HSE06, with their ends' relaxations, in our DFT code (73 atoms): 430 s on 16 vCPUs (AMD EPYC).", "HSE06 single point, in our DFT code (73 atoms): 62 s on 16 vCPUs (AMD EPYC).", "r²SCAN single points that test a closed shell against spin-polarised states, in our DFT code (193 atoms): 368 s on 16 vCPUs (AMD EPYC).", "r²SCAN and HSE06 single points that test a closed shell against spin-polarised states, in our DFT code, 2 runs (73 atoms): 357 to 386 s each on 16 vCPUs (AMD EPYC)."]}